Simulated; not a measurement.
{"formula": "Ca2MgZn3", "space_group": "R-3m", "property": "orbital make-up of the electronic states", "method": {"name": "r²SCAN, with Löwdin's projections of the states", "program": "our DFT code", "known_error": "In our tests on 61 crystals, our DFT code and VASP agreed within 0.05 eV on a centre and 1 point on a share nine times in ten, but another choice of orbitals often changes a share by 10 to 60% of itself, and typically moves a centre by 0.1 eV, or by 0.3 for an early metal's d and 0.7 for a metal's p."}, "notes": ["Our DFT code projects the states on free atoms' orbitals, made orthogonal by Löwdin's method, and our own script averages over energy, so counts and shares are approximate.", "A shell's centre is the mean energy of the middle 80% of its filled states, over all its element's atoms, and its marks are the means around their 10% and 90% points. Its count includes its share of the bonds, so a formally empty shell has one too.", "In our tests against measurement (in arXiv:1505.05245 and arXiv:2007.11150), r²SCAN put the d states of Zn and Cd 1.6 to 3.2 eV too high.", "Energies are from the Fermi level, and states are counted down to −17 eV. A shell may have gaps between its marks, so its centre is a mean and needn't be a level. Weight in a distant band can pull a mark far out, and the centre too.", "Densities of states are of both spins, and are converged to about 5%, except beside narrow peaks and in dips. Those at the Fermi level are averaged over about 0.1 eV, so beside a steep edge they take in its tail.", "The empty d shell of Ca is projected on for the shares, and not for the counts.", "The d shell of Ca is wide enough to take in part of the neighbours' states, so its weight at the Fermi level can be too high."], "caution": "Some of these results are doubtful; see the notes after them.", "structure": {"cell": {"a": 5.704, "c": 13.734}, "sites": [["Ca", "6c", 0, 0, 0.3768], ["Mg", "3a", 0, 0, 0], ["Zn", "9d", 0.5, 0, 0.5]], "relaxed_in": "r²SCAN", "starting_structure": "a calculated one from the Alexandria database"}, "values": {"filled_shells": {"Zn 3d": {"electrons_per_atom": 10.0, "centre_eV": -7.24, "lower_mark_eV": -7.5, "upper_mark_eV": -7.0}}, "states_at_the_fermi_level_per_eV_per_atom": 0.57, "mean_states_per_eV_per_atom_in_ranges_from_the_fermi_level": {"−1.5 to 0 eV": 0.46, "−0.3 to 0 eV": 0.6, "0 to 0.3 eV": 0.53, "0 to 1.5 eV": 0.52}, "shares_at_the_fermi_level_percent": {"Ca 3d": 47, "Zn 3d": 1, "the rest": 52}, "states_at_the_fermi_level_per_eV_per_atom_of_its_element": {"Ca 3d": 0.81, "Zn 3d": 0.007}}, "ground_state": {"method": "r²SCAN", "program": "our DFT code", "energy_above_hull_meV_per_atom": 51, "magnetic_order": "none"}, "notes_on_the_results": {"notes": ["Within 1.5 eV of the Fermi level the density of states, per eV and atom and averaged over about 0.1 eV, is highest (0.62) at +1.30 eV. Within 1.5 eV of the Fermi level it is lowest (0.25) at −1.35 eV.", "The rest of the states lies in shells that aren't named, such as most elements' outer s, or in no orbital, as between the atoms. At the Fermi level it is so large that the named shells are a poor description. Most metals' empty p shells aren't projected on, so their neighbours' counts and shares take in part of that weight."]}, "run_times": {"this_property": ["Our DFT code, r²SCAN single point with density of states, 2 runs (6 atoms, 8×8×8 k-mesh, 14×14×14 k-mesh for the density of states): 12 s each on 16 vCPUs (AMD EPYC).", "Of these, the runs added for the analysis of the shells (methods run: r²SCAN) used 3.2 vCPU-minutes.", "Of these, the runs added for the analysis of the Fermi level (methods run: r²SCAN) used 3.2 vCPU-minutes.", "A calculation may also rest on runs that weren't added for it."]}}